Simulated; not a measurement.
{"formula": "SrCa3Zn8", "space_group": "R3m", "property": "orbital make-up of the electronic states", "method": {"name": "r²SCAN, with Löwdin's projections of the states", "program": "our DFT code", "known_error": "In our tests on 61 crystals, our DFT code and VASP agreed within 0.05 eV on a centre and 1 point on a share nine times in ten, but another choice of orbitals often changes a share by 10 to 60% of itself, and typically moves a centre by 0.1 eV, or by 0.3 for an early metal's d and 0.7 for a metal's p."}, "notes": ["Our DFT code projects the states on free atoms' orbitals, made orthogonal by Löwdin's method, and our own script averages over energy, so counts and shares are approximate.", "A shell's centre is the mean energy of the middle 80% of its filled states, over all its element's atoms, and its marks are the means around their 10% and 90% points. Its count includes its share of the bonds, so a formally empty shell has one too.", "In our tests against measurement (in arXiv:1505.05245 and arXiv:2007.11150), r²SCAN put the d states of Zn and Cd 1.6 to 3.2 eV too high.", "Energies are from the Fermi level, and states are counted down to −17 eV. A shell may have gaps between its marks, so its centre is a mean and needn't be a level. Weight in a distant band can pull a mark far out, and the centre too.", "Densities of states are of both spins, and are converged to about 5%, except beside narrow peaks and in dips. Those at the Fermi level are averaged over about 0.1 eV, so beside a steep edge they take in its tail.", "The empty d shells of Sr and Ca are projected on for the shares, and not for the counts.", "The d shells of Sr and Ca are wide enough to take in part of the neighbours' states, so their weight at the Fermi level can be too high."], "caution": "Some of these results are doubtful; see the notes after them.", "structure": {"cell": {"a": 5.562, "c": 27.242}, "sites": [["Sr", "3a", 0, 0, 0], ["Ca", "3a", 0, 0, 0.1255], ["Ca", "3a", 0, 0, 0.4995], ["Ca", "3a", 0, 0, 0.6237], ["Zn", "3a", 0, 0, 0.3112], ["Zn", "3a", 0, 0, 0.8128], ["Zn", "9b", 0.1657, 0.8343, 0.3973], ["Zn", "9b", 0.1681, 0.8319, 0.8941]], "relaxed_in": "r²SCAN", "starting_structure": "a calculated one from the Alexandria database"}, "values": {"filled_shells": {"Zn 3d": {"electrons_per_atom": 10.0, "centre_eV": -7.27, "lower_mark_eV": -7.7, "upper_mark_eV": -6.9}}, "states_at_the_fermi_level_per_eV_per_atom": 0.53, "mean_states_per_eV_per_atom_in_ranges_from_the_fermi_level": {"−1.5 to 0 eV": 0.44, "−0.3 to 0 eV": 0.61, "0 to 0.3 eV": 0.47, "0 to 1.5 eV": 0.47}, "shares_at_the_fermi_level_percent": {"Ca 3d": 34, "Sr 4d": 14, "Zn 3d": 1, "the rest": 51}, "states_at_the_fermi_level_per_eV_per_atom_of_its_element": {"Sr 4d": 0.92, "Ca 3d": 0.72, "Zn 3d": 0.008}}, "ground_state": {"method": "r²SCAN", "program": "our DFT code", "energy_above_hull_meV_per_atom": 57, "magnetic_order": "none"}, "notes_on_the_results": {"notes": ["Within 1.5 eV of the Fermi level the density of states, per eV and atom and averaged over about 0.1 eV, is highest (0.65) at +1.35 eV. Within 1.5 eV of the Fermi level it is lowest (0.16) at the lower end of that range.", "The rest of the states lies in shells that aren't named, such as most elements' outer s, or in no orbital, as between the atoms. At the Fermi level it is so large that the named shells are a poor description. Most metals' empty p shells aren't projected on, so their neighbours' counts and shares take in part of that weight."]}, "run_times": {"this_property": ["Our DFT code, r²SCAN single point with density of states, 2 runs (12 atoms, 8×8×8 k-mesh, 14×14×14 k-mesh for the density of states): 59 to 91 s each on 16 vCPUs.", "Of these, the runs added for the analysis of the shells (methods run: r²SCAN) used 24 vCPU-minutes.", "Of these, the runs added for the analysis of the Fermi level (methods run: r²SCAN) used 16 vCPU-minutes.", "A calculation may also rest on runs that weren't added for it."]}}